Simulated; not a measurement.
{"formula": "CaRu2Ge2", "space_group": "I4/mmm", "property": "surface energy and work function", "of": {"face": "(0 0 1)", "terminations": ["Ge, with 2 Ru at 1.16 Å beneath it as cut", "Ca, with Ge at 1.33 Å beneath it as cut"]}, "method": {"name": "r²SCAN on a slab", "program": "dft", "known_error": "In our r²SCAN tests, work functions were 0.2 eV too low on average and up to 0.7 (37 faces of 16 crystals), and five elements' mean surface energies within 21% of measurement; compounds' are untested."}, "notes": ["The surface stress is rough: in our test on one face of a metal, it went from 0.8 to 1.9 N/m with the mesh and the thickness.", "The cut breaks 22.1 Ca–Ge (3.29 Å), 22.1 Ca–Ru (3.27 Å) and 5.5 Ge–Ge (2.66 Å) bonds per nm², for the two new faces together.", "The slab's two sides differ, so its energy and stress are their means, and any pair of numbers is in the order of the terminations.", "The slab is bare and stoichiometric. A learned potential (PET-OMat) chose its cut and starting positions, from which r²SCAN relaxed it, with its middle held. A reconstruction may have been missed, and no other thickness was tried."], "caution": "The crystal's structure or ground state is in some doubt; see the notes after the results.", "values": {"mean_surface_energy_J_per_m2": 1.18, "work_function_eV": [4.73, 2.28], "mean_tensile_surface_stress_averaged_over_directions_N_per_m": 0.0, "outer_atoms_move_out_from_slab_middle_A": [{"Ge": -0.08}, {"Ca": -0.38}]}, "structure": {"cell": {"a": 4.259, "c": 9.948}, "sites": [["Ca", "2a", 0, 0, 0], ["Ru", "4d", 0, 0.5, 0.25], ["Ge", "4e", 0, 0, 0.3662]], "relaxed_in": "r²SCAN", "starting_structure": "a calculated one from the Materials Project", "slab": {"atoms": 15, "thickness_A": 14.9, "surface_cell": {"a": 4.26, "b": 4.26, "gamma": 90.0}}}, "ground_state": {"method": "r²SCAN", "program": "dft", "energy_above_hull_meV_per_atom": 0, "magnetic_order": "none"}, "notes_on_the_results": {"notes": ["Another cut of this face gives 1.1 J/m².", "The remaining notes are on the crystal's structure and ground state.", "Learned potentials relaxed some other structures of this formula and put them higher, and DFT didn't calculate them, so one may still be lower."]}, "run_times": {"this_property": ["The learned potential PET-OMat, first guess at the structure, which DFT may not use (5 atoms): 9 s on 4 vCPUs (AMD EPYC).", "The learned potential PET-OMat, screening and relaxations of candidate slabs, 3 runs (at most 112 atoms): from 48 s (1 face) to 1.9 min (12 faces) on 16 vCPUs (AMD EPYC), summing to 3.6 min.", "r²SCAN relaxation in a fixed cell, 5 runs (cell with vacuum): from 12 s (15 atoms, 81 k-points, 4 steps) to 57 s (30 atoms, 45 k-points, 6 steps) on 16 vCPUs (AMD EPYC), summing to 3.0 min.", "r²SCAN single point, 4 runs: from 35 s (5 atoms, 2,873 k-points) to 49 s (5 atoms, 2,275 k-points) on 4 vCPUs (AMD EPYC), summing to 2.7 min.", "r²SCAN single point, 6 runs: from 17 s (10 atoms, 1,134 k-points) to 85 s (30 atoms, 81 k-points, cell with vacuum) on 16 vCPUs, summing to 4.5 min.", "Together these used 3.2 vCPU-hours.", "These runs were for 5 cuts of its faces together."]}}